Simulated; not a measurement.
{"series": "Interstitial Be at the dislocations of AlN", "what_changes": "the dislocation", "about": "These values are gathered from the members' own records, and the series may have further members that aren't given here. A pair of members is compared in the methods that have both. The methods disagree on it if two put it in opposite orders, each by more than any stated margin, and it's otherwise too close to tell if one is within that margin. Signs are counted likewise. A percentage is null where the mean size is within the margin. Agreement between methods doesn't show that they're right.", "quantities": [{"quantity": "the binding energy at the best place found, with the Fermi level at mid-gap unless a note says otherwise, in eV (positive for attraction)", "methods_and_checks": ["Plane-wave PAW DFT, on periodic arrays of dislocations 1 to 4 nm apart. r²SCAN relaxed the structures, and the other methods are single points. This kind of calculation missed its small check against measurements. In Si, r²SCAN binds neutral O 44% and neutral B 90% more strongly than measured, and neutral Au 53% more weakly, though measurements average over sites. A weaker check of sites, mostly against images of nitride alloys, passed with 9 of 10: in eight cases in GaN, AlN and diamond (four from one experiment) r²SCAN puts the solute on the observed side of the core, as its size alone would, and in GaN it picks the dislocation that gathers more Al, but not the one that gathers more Mg. Binding energies in other hosts, and the charge levels, are unchecked."], "members": [{"member": "perfect basal screw dislocation (shuffle set)", "note": "Its charge is +2 at the core and +2 in the perfect crystal.", "r²SCAN": 1.75, "HSE06": 1.72, "dielectric-dependent r²SCAN hybrid": 1.9}, {"member": "threading edge (a-type) dislocation (4 ring)", "note": "Its charge is 0 at the core and +2 in the perfect crystal. Its record lists doubts.", "r²SCAN": 4.57, "HSE06": 4.07, "dielectric-dependent r²SCAN hybrid": 4.26}, {"member": "threading screw (c-type) dislocation", "note": "Its charge is 0 at the core and +2 in the perfect crystal. Its record lists doubts.", "r²SCAN": 5.46, "HSE06": 5.07, "dielectric-dependent r²SCAN hybrid": 5.4}, {"member": "threading mixed (a+c) dislocation", "note": "Its charge is 0 at the core and +2 in the perfect crystal. Its record lists doubts.", "r²SCAN": 4.59, "HSE06": 4.1, "dielectric-dependent r²SCAN hybrid": 4.52}], "agreement": {"margin": 0.03, "all methods": {"on_each_member's_sign": {"agree": 4, "disagree": 0}, "on_each_pair's_order": {"agree": 5, "disagree": 0, "too_close_to_tell": 1}}, "HSE06 against r²SCAN": {"on_each_member's_sign": {"agree": 4, "disagree": 0}, "on_each_pair's_order": {"agree": 5, "disagree": 0, "too_close_to_tell": 1}, "mean_difference": -0.352, "mean_absolute_difference_as_percent_of_the_mean_size": 8.6, "mean_absolute_difference_in_changes_between_members_as_percent_of_their_mean_size": 13.5}, "dielectric-dependent r²SCAN hybrid against r²SCAN": {"on_each_member's_sign": {"agree": 4, "disagree": 0}, "on_each_pair's_order": {"agree": 5, "disagree": 0, "too_close_to_tell": 1}, "mean_difference": -0.0725, "mean_absolute_difference_as_percent_of_the_mean_size": 3.6, "mean_absolute_difference_in_changes_between_members_as_percent_of_their_mean_size": 12.5}}}]}